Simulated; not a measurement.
{"formula": "Mo2O2(PO4)(P2O7)", "space_group": "P-1", "property": "refractive index and optical absorption", "method": {"name": "r²SCAN+U by independent particles, moved to HSE06's gap, without excitons, local fields, phonons or spin–orbit coupling", "program": "dft", "known_error": "We have no test on magnets, and in our tests on 54 other crystals with direct gaps over 1.2 eV, it missed the refractive index measured below the gap by 3% on average."}, "notes": ["In a magnet one shift for all transitions is crude, and those within an ion's own shell, which colour many such crystals, are missing.", "The onsets share the error of HSE06's gap. In our one test on a magnet of a 4d or 5d metal HSE06's gap was about 2 eV wider than the measured one, and in 44 magnetic insulators of 3d metals it missed by 0.7 eV on average.", "Coordinates of k are in the reciprocal axes of the conventional cell.", "The remaining notes are on the crystal's structure and ground state.", "The gap in r²SCAN+U may be too narrow, but a U on Mo or W can also open a gap in a crystal that is really a metal.", "r²SCAN+U can choose the wrong magnetic order, or give one to a crystal that really has none.", "A U can give moments to a compound with one d electron that really has none, as it does the metal SrVO₃, and VO₂, whose ions really pair."], "caution": "Some of these results are doubtful; see the notes after them.", "values": {"refractive_index_at_long_wavelengths": 1.82, "electronic_permittivity": 3.32, "refractive_index_at_589_nm": 1.88, "refractive_index_at_589_nm_by_polarisation": {"at 57° from b": 1.81, "at 33° from b": 1.83, "at 18° from a": 1.99}, "birefringence_at_long_wavelengths": 0.151, "birefringence_at_589_nm": 0.185, "abbe_number": null, "onset_of_direct_absorption_at_1_per_μm_eV": 1.44, "onset_above_band_gap_eV": 0.01, "onset_of_direct_absorption_at_10_per_μm_eV": 3.52, "direct_absorption_at_589_nm_per_μm": 0.034, "efficiency_of_an_ideal_solar_cell_0.5_μm_thick_by_direct_absorption_percent": 9.3}, "structure": {"cell": {"a": 8.903, "b": 8.862, "c": 8.999, "alpha": 106.53, "beta": 110.92, "gamma": 109.62}, "sites": [["Mo", "2i", 0.1826, 0.1651, 0.3379], ["Mo", "2i", 0.1733, 0.515, 0.8422], ["P", "2i", 0.0167, 0.7637, 0.0156], ["P", "2i", 0.4211, 0.3275, 0.7642], ["P", "2i", 0.4197, 0.5922, 0.6533], ["O", "2i", 0.0318, 0.614, 0.3426], ["O", "2i", 0.0158, 0.8953, 0.6642], ["O", "2i", 0.1021, 0.1874, 0.1066], ["O", "2i", 0.1059, 0.4101, 0.9858], ["O", "2i", 0.1367, 0.7121, 0.9429], ["O", "2i", 0.1406, 0.9134, 0.2065], ["O", "2i", 0.2664, 0.3437, 0.7967], ["O", "2i", 0.2863, 0.4379, 0.4643], ["O", "2i", 0.3064, 0.6312, 0.7425], ["O", "2i", 0.3354, 0.1779, 0.577], ["O", "2i", 0.4436, 0.6834, 0.0899], ["O", "2i", 0.4447, 0.2433, 0.3317], ["O", "2i", 0.4718, 0.484, 0.233]], "relaxed_in": "r²SCAN+U (U = 2.7 eV on Mo)", "starting_structure": "a calculated one from the Materials Project"}, "ground_state": {"method": "r²SCAN+U", "program": "dft", "energy_above_hull_meV_per_atom": 10, "magnetic_order": "ferromagnetic", "kind_of_order_is_decided_in_this_method": false}, "notes_on_the_results": {"notes": ["Every transition is moved up by 0.21 eV, which makes the least direct gap 1.44 eV, as in HSE06. That is also its band gap.", "The transition across r²SCAN+U's least direct gap, at the zone-boundary point k = (−0.5, 0.5, 0.5), is forbidden or nearly so: its Kane energy 2|p|²/m is under 0.01 eV. The first transition at that point whose mean Kane energy is 1 eV or more lies 2.15 eV higher.", "Some polarisation reaches 1 per μm at 1.44 eV, but from 2.08 to 2.56 eV none does, and only at 3.24 eV do they all. The first polarisation lies at 37° from c and the last at 54° from c, 63° apart. In between, the strongest absorption falls back to 0.00 per μm, at 2.22 eV.", "Up to 8 eV, the mean ε₂, smoothed by 0.1 eV, has peaks of 1.5 at 3.6 eV, 2.0 at 4.5 eV and 2.6 at 5.6 eV.", "Light of 589 nm lies above the direct gap, so the index there is the real part of a complex one, which we haven't tested and which can change fast with the wavelength. The mean index rises by 0.1364 from 656 to 486 nm, for an Abbe number of 6.5, which doesn't count, since the crystal absorbs at or near those wavelengths.", "Sunlight (AM1.5G) offers 31.4 mA/cm² above the band gap of 1.44 eV, of which a film 500 nm thick on a mirror, with no reflection at its front, absorbs 9.1. With only the radiative loss of a perfect absorber with that gap, a film's efficiency would be 9.3%.", "A weaker band lies below the main absorption, and the onset at 1 per μm may be either's.", "HSE06 can hold up moments and open a false gap in a compound of a 4d or 5d metal that is really a metal, as many ruthenates and molybdates are.", "The remaining notes are on the crystal's structure and ground state.", "The crystal lies 10 meV per atom above another structure of this formula, one from the Materials Project in space group P2_1/c.", "The magnetic order is undecided, since the lowest states are too close to rank with confidence.", "The gap depends on the order: in r²SCAN+U and on the same k-points, another state, with opposed spins and no net moment, has a gap that is 0.16 eV wider."]}, "run_times": {"this_property": ["HSE06 single point with band energies, 2 runs (36 atoms, 18 k-points, bands at 6 k-points, spin-polarised): 69 s to 1.9 min each on 32 vCPUs.", "PBEsol+U single point, 2 runs (36 atoms, 8 k-points, spin-polarised): 32 to 38 s each on 4 vCPUs (Intel Xeon).", "PBEsol+U search for the lowest filling of the orbitals (36 atoms, 8 k-points, spin-polarised, light settings): 6.5 min on 4 vCPUs (Intel Xeon).", "r²SCAN+U single point with independent-particle optics (36 atoms, 96 k-points, 48-point k-mesh for the optics, 257 bands, k·p interpolation between the k-points, spin-polarised): 3.9 min on 16 vCPUs (Intel Xeon).", "r²SCAN+U single point with independent-particle optics (36 atoms, 96 k-points, 1 k-point for the optics, 67 empty bands, spin-polarised): 3.8 min on 16 vCPUs (Intel Xeon).", "Together these used 4.2 vCPU-hours."]}}